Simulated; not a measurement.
{"formula": "Zr3Ni8Zn", "space_group": "R3m", "property": "relaxed structure and formation energy", "method": {"name": "r²SCAN", "program": "dft", "known_error": "On alloys and other crystals with few anions or none in our tests, it missed measured formation enthalpies by 0.05 eV per atom and volumes by 1.5% on average. Its competing phases and elements may have used any of our builds. Put on one zero, their energies agreed within 0.13 meV per atom in nine of ten, but about one magnetic run in fifty ended in another state."}, "notes": ["A learned potential took the relaxation's first steps, and DFT finished it. No distortion of lower symmetry was looked for, except any that an order of spins or orbitals brings, so the crystal may be unstable against one.", "The hull is built from a list of measured and predicted phases of these elements, in the same method. Most of those were relaxed by a learned potential and then loosely by DFT, which in a few left the potential's cell as it was.", "In our tests the cohesive energies of 22 transition metals missed by 0.4 eV per atom on average, and a compound carries its elements' errors in proportion.", "The states at the Fermi level are averaged over about 0.1 eV.", "A label such as Zr1 counts that element's sites, in the structure's order.", "The formation energy is relative to ω-Zr (lower in r²SCAN than its usual form), ferromagnetic fcc Ni and hcp Zn.", "Our list of phases has no other structure of this formula, so none was compared."], "structure": {"cell": {"a": 4.814, "c": 23.705}, "sites": [["Zr", "3a", 0, 0, 0], ["Zr", "3a", 0, 0, 0.1278], ["Zr", "3a", 0, 0, 0.5166], ["Ni", "3a", 0, 0, 0.3184], ["Ni", "3a", 0, 0, 0.8187], ["Ni", "9b", 0.166, 0.834, 0.4026], ["Ni", "9b", 0.1685, 0.8315, 0.9023], ["Zn", "3a", 0, 0, 0.6385]], "relaxed_in": "r²SCAN", "before_relaxation": {"source": "a calculated one from the Alexandria database", "space_group": "R3m", "cell": {"a": 4.863, "c": 23.958}, "sites": [["Zr", "3a", 0, 0, 0], ["Zr", "3a", 0, 0, 0.1275], ["Zr", "3a", 0, 0, 0.5155], ["Ni", "3a", 0, 0, 0.3181], ["Ni", "3a", 0, 0, 0.8183], ["Ni", "9b", 0.166, 0.834, 0.4024], ["Ni", "9b", 0.1683, 0.8317, 0.9018], ["Zn", "3a", 0, 0, 0.6371]]}}, "values": {"formation_energy_eV_per_atom": -0.415, "energy_above_hull_meV_per_atom": 24, "cohesive_energy_eV_per_atom": 5.06, "band_gap_eV": 0.0, "states_at_fermi_level_per_eV_per_atom": 0.63, "unenhanced_sommerfeld_coefficient_mJ_per_K2_per_mol_of_atoms": 1.48, "density_g_per_cm3": 8.47, "volume_Å3_per_atom": 13.21, "magnetic_order": "none", "dimensions_of_bonding": 3, "is_polar": true, "nearest_neighbours_Å": {"Ni–Ni": 2.38, "Ni–Zn": 2.7, "Zr–Ni": 2.71}, "neighbours": {"Zr1": "12 Ni (3 at 2.71, 3 at 2.80 and 6 at 2.91 Å), 3 Zn at 2.86 Å and 1 Zr at 3.03 Å", "Zr2": "12 Ni (6 at 2.78, 3 at 2.84 and 3 at 2.90 Å) and 4 Zr (1 at 3.03 and 3 at 3.07 Å)", "Zr3": "12 Ni (6 at 2.71, 3 at 2.88 and 3 at 3.04 Å), 1 Zn at 2.89 Å and 3 Zr at 3.07 Å", "Ni1": "6 Ni (3 at 2.39 and 3 at 2.43 Å), 3 Zn at 2.80 Å and 3 Zr at 2.80 Å [icosahedron]", "Ni2": "6 Ni (3 at 2.41 and 3 at 2.43 Å) and 6 Zr (3 at 2.84 and 3 at 2.88 Å) [icosahedron]", "Ni3": "6 Ni at 2.40 to 2.43 Å, 1 Zn at 2.70 Å and 5 Zr (2 at 2.78, 2 at 2.91 and 1 at 3.04 Å) [icosahedron]", "Ni4": "6 Ni (2 at 2.38, 1 at 2.39 and 3 at 2.43 Å), 4 Zr (3 at 2.71 and 1 at 2.90 Å) and 2 Zn at 2.92 Å [icosahedron]", "Zn": "12 Ni (3 at 2.70, 3 at 2.80 and 6 at 2.92 Å) and 4 Zr (3 at 2.86 and 1 at 2.89 Å)"}, "lowest_mixture_of_other_formulas": [{"formula": "ZrNi3", "space_group": "P6_3/mmc", "share_of_atoms": 0.667, "formation_energy_eV_per_atom": -0.441, "structure_is_from": "the Materials Project"}, {"formula": "ZrNi2Zn", "space_group": "P6_3/mmc", "share_of_atoms": 0.333, "formation_energy_eV_per_atom": -0.432, "structure_is_by_analogy": true}], "energy_above_that_mixture_meV_per_atom": 24}, "notes_on_the_results": {"notes": ["The relaxed crystal is itself among the listed phases, one from Alexandria.", "No lower state came from starting with parallel or opposed spins. The first, coarse run had moments, which died in the relaxation."]}, "run_times": {"relaxation_and_ground_state": ["The learned potential PET-OMat, first guess at the structure, which DFT may not use (12 atoms): 15 s on 4 vCPUs (AMD EPYC).", "r²SCAN single point, 11 runs (12 atoms): from 18 s (242 k-points, light settings) to 42 s (242 k-points, spin-polarised, light settings) on 4 vCPUs, summing to 6.3 min.", "r²SCAN single point, 2 runs (12 atoms, 242 k-points, spin-polarised, light settings): 23 to 30 s each on 16 vCPUs (AMD EPYC).", "r²SCAN relaxation, 2 runs (12 atoms, 256 k-points, spin-polarised, 5 steps): 31 to 37 s each on 16 vCPUs (AMD EPYC).", "r²SCAN single point with band energies (12 atoms, 256 k-points, bands at 154 k-points): 15 s on 16 vCPUs (AMD EPYC).", "Together these used 63 vCPU-minutes."]}}